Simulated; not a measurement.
{"material": "amorphous Al₈₀Ge₂₀ oxide", "nominal_atomic_percent": {"Al": 30.77, "Ge": 7.69, "O": 61.54}, "how_its_cells_were_made": "The learned potential PET-MAD-S 1.6 cooled 6 melts of about 98 atoms (starting temperature 3000 to 3600 K) at 67 to 79 K/ps, with its pressure corrected to DFT's, to 45% of their starting temperature, and then to 300 K in a few ps. VASP, in r²SCAN+rVV10 without spin, then relaxed each glass's atoms and volume at 0 K. Springs kept the hot anions from pairing. So fast a quench leaves more disorder than a real glass has, and the composition may really crystallise or unmix.", "cell": "Number 5 of 6. One cell's values scatter about the glass's.", "atoms_in_the_cell": {"Al": 30, "Ge": 8, "O": 61}, "structure": {"method": "A learned potential's quench, last relaxed in r²SCAN+rVV10 by our DFT code.", "cubic_cell_side_angstrom": 10.354, "positions_angstrom": {"Al": [[1.51, 1.08, 0.7], [8.64, 10.05, 2.74], [2.03, 4.01, 1.35], [6.64, 0.44, 9.26], [9.9, 0.99, 6.39], [9.26, 3.62, 4.92], [1.33, 4.75, 8.74], [9.86, 6.25, 5.49], [3.66, 1.78, 4.73], [6.11, 6.62, 9.66], [8.21, 8.87, 7.38], [8.18, 7.32, 0.98], [2.83, 9.54, 3.13], [2.05, 1.83, 7.83], [10.0, 5.52, 2.55], [9.02, 5.37, 8.81], [1.16, 2.01, 3.67], [0.61, 8.22, 4.07], [1.93, 4.27, 5.79], [5.56, 8.56, 7.65], [5.51, 7.92, 2.39], [7.31, 5.97, 6.54], [9.29, 9.52, 10.13], [0.99, 8.34, 0.91], [7.61, 2.93, 7.15], [6.58, 1.79, 4.18], [4.72, 5.87, 6.57], [7.6, 9.08, 4.83], [7.08, 5.98, 3.74], [0.38, 7.81, 7.79]], "Ge": [[4.0, 4.15, 9.02], [9.61, 2.25, 9.36], [4.76, 5.2, 1.83], [4.85, 1.57, 7.34], [3.13, 7.43, 9.14], [8.8, 2.57, 2.12], [2.61, 7.59, 6.08], [4.72, 0.69, 1.74]], "O": [[9.64, 3.82, 3.15], [7.73, 2.78, 5.39], [7.23, 2.49, 2.72], [9.7, 1.09, 2.52], [6.13, 6.57, 7.81], [1.37, 2.43, 1.89], [3.26, 1.46, 6.5], [6.36, 7.43, 0.92], [7.95, 4.62, 7.55], [8.72, 10.07, 6.17], [1.03, 1.83, 9.5], [2.4, 3.13, 4.54], [8.44, 6.23, 2.35], [5.37, 1.8, 5.55], [4.2, 6.75, 2.37], [3.05, 0.42, 1.24], [2.99, 5.8, 8.49], [4.77, 7.93, 9.25], [2.91, 5.8, 5.81], [3.62, 3.95, 2.02], [0.89, 5.28, 1.44], [9.15, 2.18, 7.58], [4.85, 1.63, 3.23], [2.14, 8.21, 7.84], [7.1, 9.09, 8.77], [4.3, 7.69, 6.57], [4.57, 9.41, 2.63], [5.06, 5.13, 10.23], [8.73, 7.11, 6.74], [6.0, 5.74, 5.37], [2.43, 8.52, 4.61], [6.74, 7.79, 3.69], [4.77, 4.28, 7.43], [5.86, 0.72, 0.48], [8.23, 9.24, 1.26], [2.44, 4.04, 9.98], [9.65, 8.94, 8.45], [3.84, 2.29, 8.78], [9.84, 7.69, 0.39], [0.27, 6.18, 8.4], [2.39, 0.71, 3.91], [9.31, 8.9, 3.95], [0.57, 9.99, 0.38], [10.26, 2.05, 4.97], [5.11, 10.3, 8.02], [10.09, 4.01, 9.1], [2.4, 7.66, 0.28], [6.74, 8.66, 6.29], [6.2, 4.92, 2.68], [7.9, 6.24, 9.81], [8.36, 5.4, 4.93], [6.49, 1.98, 8.12], [7.26, 0.14, 3.83], [0.27, 6.51, 3.88], [0.19, 4.63, 5.73], [1.87, 3.61, 7.43], [0.68, 7.6, 6.01], [8.86, 3.0, 0.47], [1.33, 8.8, 2.55], [0.98, 0.62, 7.19], [8.53, 0.75, 9.63]]}}, "density": {"method": "The volume that VASP's r²SCAN+rVV10 gave after the learned potential's quench.", "known_error": "It was 4% from the measured density (root mean square) in 45 oxide glasses and dense films.", "g_per_cm3": 3.54}, "thermal_conductivity": {"method": "Calculated by the harmonic theory of Allen and Feldman, in r²SCAN+rVV10 without spin, by our plane-wave PAW DFT code. That relaxed the cell's atoms again at its volume, to 0.003 eV/Å, and found its force constants by perturbation theory, at 500 eV and Γ. They were interpolated to 4×4×4 wavevectors, with the long-ranged forces of the Born charges. A mode's diffusivity sums its couplings to the others by the heat flux, and we gave that sum's delta function a Gaussian's standard deviation of 1.5 meV, which is four spacings of the lower half of the modes. The modes have Bose–Einstein statistics, and the structure is frozen at every temperature. Anharmonicity, the long free paths of sound waves, any electrons' heat and a film's interfaces are left out.", "known_error": "It usually reads low, and it failed its check on films. For about 55 bulk oxide glasses at room temperature, it gave a median 0.8 of the measured value, and 0.65 to 1.1 for eight in ten. About a quarter of those were measured as diffusivities, which we multiplied by our own heat capacities. For 19 oxide and nitride films the median was 0.8 too, but that range was 0.5 to 1.6, and it predicted the changes between one laboratory's films no better than assuming none. In–Zn and In–Ga–Zn oxides read 0.45 to 0.75, and no oxide of Hf or Zr could be checked. Other temperatures are nearly unchecked, and the cold values can be much lower still, as Si₃N₄'s was at 100 K.", "at_300_k_w_per_m_k": 1.22, "along_x_y_and_z_at_300_k_w_per_m_k": [1.34, 1.11, 1.2], "by_temperature_w_per_m_k": {"100 K": 0.493, "150 K": 0.757, "200 K": 0.958, "250 K": 1.11, "300 K": 1.22, "400 K": 1.36, "500 K": 1.44, "600 K": 1.49}}, "dielectric_response": {"method": "Perturbation theory in r²SCAN+rVV10 by our DFT code, on a shifted 2×2×2 mesh, with the ions' part from the harmonic modes at Γ. One soft mode can dominate that part in a cell.", "known_error": "These weren't themselves checked against measurements. In 356 oxide cells both constants were a median 2% above those of a method in VASP, whose static constant erred by about 25% against measured oxides. That one was 1.6 to 1.8 times too high for five of nine films with much La or Zr, and only 0.4 to 0.6 of the four highest measured constants, those of Nb₂O₅, SrTa₂O₆, LaLuO₃ and a bismuth borate.", "electronic_dielectric_constant": 2.91, "static_dielectric_constant": 8.57, "mean_born_charges_e": {"Al": 2.81, "Ge": 3.35, "O": -1.82}}, "run_times": ["r²SCAN+rVV10 relaxation, perturbation theory with a field and Allen–Feldman sums in our DFT code (99 atoms): 406 s on 16 vCPUs (AMD EPYC)."]}